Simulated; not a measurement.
{"formula": "AgAu2In2", "space_group": "Pmmn", "property": "Bader charges", "method": {"name": "r²SCAN, with Bader's analysis of the density", "program": "our DFT code", "known_error": "In our tests on over 100 crystals, our DFT code's and VASP's mean charges of an element differed by 0.01 e in the median, and by about 0.3 e at most, in perchlorates, where our DFT code's match a calculation with all the electrons."}, "notes": ["Sites are numbered by element in the order of the structure's list, and are given only where an element's atoms differ by 0.05 e or more.", "A Bader charge is not an oxidation state: in a salt it's usually smaller, and in an alloy it also counts how the atoms share the space.", "Our own script averages the atoms' charges, and gives any maximum of the density on a bond between two like atoms of a non-metal or metalloid to those atoms.", "Electrons between the atoms, as in an electride, count as an atom's unless the density has a maximum there.", "The values leave out spin–orbit coupling."], "structure": {"origin_choice": 2, "cell": {"a": 4.566, "b": 4.646, "c": 9.937}, "sites": [["Ag", "2a", 0.25, 0.25, 0.1768], ["Au", "2b", 0.25, 0.75, 0.3415], ["Au", "2b", 0.25, 0.75, 0.9968], ["In", "2a", 0.25, 0.25, 0.4901], ["In", "2a", 0.25, 0.25, 0.826]], "relaxed_in": "r²SCAN", "starting_structure": "a calculated one from the Alexandria database"}, "values": {"mean_charges_e": {"Ag": 0.1, "Au": -0.74, "In": 0.69}, "charges_of_unlike_sites_e": {"Au1": -0.93, "Au2": -0.54, "In1": 0.65, "In2": 0.73}, "mean_basin_volumes_Å3": {"Ag": 19.1, "Au": 23.1, "In": 20.1}}, "ground_state": {"method": "r²SCAN", "program": "our DFT code", "energy_above_hull_meV_per_atom": 31, "magnetic_order": "none"}, "run_times": {"this_property": ["Our DFT code, r²SCAN single point with Bader charges (10 atoms, 432 k-points): 38 s on 4 vCPUs (AMD EPYC)."]}}